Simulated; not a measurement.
{"formula": "Ti2ON", "space_group": "P4/mmm", "property": "dilute substitutional solute", "of": {"solute": "B", "on_the_site_of": "O"}, "method": {"name": "r²SCAN supercell, relaxed in a fixed cell and corrected for its strain", "program": "dft", "known_error": "In pure non-magnetic metals, plain r²SCAN missed 22 measured heats of solution by 0.13 eV on average and up to 0.5, 32 changes of volume by 0.6 Å³ and up to 3.8, with transition metals' the worst, and 18 bindings with a vacancy by 0.07 eV and up to 0.2, and all three heats at saturation were 0.3 to 0.7 eV too high; no compound was checked; no magnet was checked in this functional."}, "notes": ["One atom of B took the place of one of O in an antiferromagnetic supercell of 96 atoms that repeats every 10.4 Å, and the atoms were relaxed in the fixed cell.", "No site between the atoms was calculated. Each relaxation kept its starting symmetry, so a lower form with less would have been missed. Zero-point motion and the entropy of vibrations are left out."], "caution": "The crystal's structure or ground state is in some doubt; see the notes after the results.", "values": {"heat_of_solution_from_its_element_eV": null, "heat_of_solution_at_saturation_eV": null, "change_of_volume_Å3_per_solute_atom": null}, "structure": {"cell": {"a": 3, "c": 4.247}, "sites": [["Ti", "1a", 0, 0, 0], ["Ti", "1d", 0.5, 0.5, 0.5], ["O", "1b", 0, 0, 0.5], ["N", "1c", 0.5, 0.5, 0]], "relaxed_in": "r²SCAN", "starting_structure": "an ordered model of a disordered alloy, made by putting other elements into a structure from the Materials Project or the Crystallography Open Database and relaxing it with the learned potential PET-OMat"}, "ground_state": {"method": "r²SCAN", "program": "dft", "energy_above_hull_meV_per_atom": 130, "magnetic_order": "antiferromagnetic", "kind_of_order_is_decided_in_this_method": false}, "notes_on_the_results": {"notes": ["With the B on O, a check fails. The crystal itself has a lower form, into which the defect lets it relax. With the atom put back, the supercell of 96 atoms relaxes to 4 meV per atom under the crystal, or 0.38 eV in all. There Ti has moved furthest, by 0.14 Å, and to within 0.1 Å the space group is Pmmm. In a metal, so small a gain may come from the sampling of k-points. It changes the moments of atoms over 5.2 Å away by up to 0.3 μB, so the supercell has left the crystal's magnetic state. So the numbers below are only as calculated, and none counts as a value.", "Its heat of solution on O is −1.83 eV, counted from α-rhombohedral B (space group R-3m), so dissolving it gives off heat. That is for the growth of the host that favours the solute most, with a chemical potential, counted from the element at 0 K, of −4.64 eV for O, in equilibrium with solid TiO from the Materials Project and solid Ti₆N₅ from Alexandria. At saturation the heat on O is −0.64 eV, with chemical potentials, counted from the elements at 0 K, of −1.19 eV for B and −4.64 eV for O, in equilibrium with solid TiO from the Materials Project, solid TiB₂ from the Materials Project and solid Ti₆N₅ from Alexandria. That heat depends on how stable solid Ti₆N₅ really is, for which only a predicted structure was used. With little or no cost even then, it may dissolve far beyond the dilute limit, or form a compound that isn't listed. The other elements' sites weren't calculated, and may be cheaper. The host lies 130 meV per atom above its competing phases, which set the chemical potentials. Its own atoms' are on average that much higher, and one element's may be several times that, which would shift the heats.", "Relaxing moves the nearest atoms: 6 Ti by 0.08 Å inwards on average. By the cell's stress and the host's bulk modulus, each atom of B would swell the crystal by 3.8 Å³, or 40% of a mean atom's volume. No moment was put on the solute.", "The remaining notes are on the crystal's structure and ground state.", "The magnetic order is undecided, since the lowest states are too close to rank with confidence. Only some starts reach its moments, and DFT often gives such a metal moments that the real one lacks, so this one's may not be real."]}, "run_times": {"this_property": ["Choice of a supercell: 2 s on 16 vCPUs (Intel Xeon).", "r²SCAN single point, 6 runs: from 16 s (8 atoms, 2,304 k-points, spin-polarised) to 1.9 min (96 atoms, 192 k-points) on 16 vCPUs (AMD EPYC), summing to 5.0 min.", "r²SCAN relaxation in a fixed cell, 4 runs (96 atoms, 3×3×3 k-mesh, spin-polarised): from 6.8 min (8 steps) to 14 min (9 steps) on 16 vCPUs (AMD EPYC), summing to 38 min.", "Together these used 11 vCPU-hours.", "Its runs, timed or not, include those on the perfect crystal, but not any shared ones behind its elements' energies and its competing phases."]}}